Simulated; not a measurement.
{"formula": "Ca3Ag4Ge4", "space_group": "Immm", "property": "surface energy and work function", "of": {"face": "(0 0 1)", "terminations": ["half a plane of Ca, with 2 Ag at 0.64 Å beneath it as cut", "half a plane of Ca, with CaGe2 at 1.83 Å beneath it as cut"]}, "method": {"name": "r²SCAN on a slab", "program": "dft", "known_error": "In our r²SCAN tests, work functions were 0.2 eV too low on average and up to 0.7 (37 faces of 16 crystals), and five elements' mean surface energies within 21% of measurement; compounds' are untested."}, "notes": ["The surface stress is rough: in our test on one face of a metal, it went from 0.8 to 1.9 N/m with the mesh and the thickness.", "The cut leaves half of one plane on each side, and a face that ends in a whole plane can have very different values.", "The cut breaks 22.1 Ca–Ag (3.17 to 3.59 Å), 12.6 Ca–Ge (3.12 to 3.20 Å), 6.3 Ag–Ge (2.64 Å) and 1.6 Ca–Ca (3.66 Å) bonds per nm², for the two new faces together.", "The slab's two sides differ, so its energy and stress are their means, and any pair of numbers is in the order of the terminations.", "The slab is bare and stoichiometric. A learned potential (PET-OMat) chose its cut and starting positions, from which r²SCAN relaxed it, with its middle held. A reconstruction may have been missed, and no other thickness was tried."], "values": {"mean_surface_energy_J_per_m2": 0.92, "work_function_eV": [3.36, 2.47], "mean_tensile_surface_stress_averaged_over_directions_N_per_m": 0.5, "outer_atoms_move_out_from_slab_middle_A": [{"Ca": -0.15}, {"Ca": -0.17}]}, "structure": {"cell": {"a": 4.391, "b": 7.219, "c": 14.538}, "sites": [["Ca", "2a", 0, 0, 0], ["Ca", "4j", 0.5, 0, 0.3742], ["Ag", "8l", 0, 0.3047, 0.33], ["Ge", "4h", 0, 0.1744, 0.5], ["Ge", "4i", 0, 0, 0.2202]], "relaxed_in": "r²SCAN", "starting_structure": "a calculated one from the Alexandria database", "slab": {"atoms": 44, "thickness_A": 14.5, "surface_cell": {"a": 7.22, "b": 8.78, "gamma": 90.0}}}, "ground_state": {"method": "r²SCAN", "program": "dft", "energy_above_hull_meV_per_atom": 37, "magnetic_order": "none"}, "notes_on_the_results": {"notes": ["Another cut of this face gives 0.93 J/m², as the mean of its two sides."]}, "run_times": {"this_property": ["The learned potential PET-OMat, first guess at the structure, which DFT may not use (11 atoms): 10 s on 4 vCPUs (Intel Xeon).", "The learned potential PET-OMat, screening and relaxations of candidate slabs, 3 runs (at most 112 atoms): from 42 s (1 face) to 4.6 min (13 faces) on 16 vCPUs (AMD EPYC), summing to 6.4 min.", "r²SCAN relaxation in a fixed cell, 4 runs (cell with vacuum): from 20 s (22 atoms, 45 k-points, 5 steps) to 80 s (44 atoms, 20 k-points, 6 steps) on 16 vCPUs (AMD EPYC), summing to 3.5 min.", "r²SCAN single point, 8 runs: from 50 s (11 atoms, 936 k-points) to 3.5 min (44 atoms, 56 k-points, cell with vacuum) on 16 vCPUs, summing to 13 min.", "Together these used 6.2 vCPU-hours.", "These runs were for 4 cuts of its faces together."]}}